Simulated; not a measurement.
{"formula": "MgPd3Ag2", "space_group": "Cmmm", "property": "electric field gradients and quadrupole couplings", "method": {"name": "r²SCAN", "program": "our DFT code", "known_error": "In our tests on 74 crystals, 83 quadrupole couplings of various elements lay typically 10% from the measured ones, and within 25% four times in five, though small ones can be far off."}, "notes": ["The gradients are for atoms at rest. Vzz is the tensor's principal value of largest size. A coupling is the size of eQVzz/h, for the isotope's tabulated quadrupole moment Q (Stone, IAEA, INDC(NDS)-0833, 2021). A site's number counts its element's sites in the structure's order."], "caution": "Some of these results are doubtful; see the notes after them.", "values": {"sites": {"Mg": {"Vzz_1e21_V_per_m2": 0.17, "asymmetry": 0.05, "Vzz_axis": "along c", "isotope": "25Mg", "quadrupole_coupling_size_MHz": 0.825, "highest_NQR_line_MHz": 0.247}, "Pd1": {"Vzz_1e21_V_per_m2": 2.78, "asymmetry": 0.8, "isotope": "105Pd", "quadrupole_coupling_size_MHz": 44.3, "highest_NQR_line_MHz": 12.1}, "Pd2": {"Vzz_1e21_V_per_m2": -2.42, "asymmetry": 0.01, "isotope": "105Pd", "quadrupole_coupling_size_MHz": 38.6, "highest_NQR_line_MHz": 11.6}, "Ag1": {"Vzz_1e21_V_per_m2": null}, "Ag2": {"Vzz_1e21_V_per_m2": 1.08, "asymmetry": 0.97}, "Ag3": {"Vzz_1e21_V_per_m2": 0.55, "asymmetry": 0.93}}}, "structure": {"cell": {"a": 4.455, "b": 13.378, "c": 6.398}, "sites": [["Mg", "4i", 0, 0.1626, 0], ["Pd", "4k", 0, 0, 0.2461], ["Pd", "8n", 0, 0.3296, 0.2376], ["Ag", "2b", 0.5, 0, 0], ["Ag", "2c", 0.5, 0, 0.5], ["Ag", "4j", 0, 0.1667, 0.5]], "relaxed_in": "r²SCAN", "starting_structure": "a calculated one from the Alexandria database"}, "ground_state": {"method": "r²SCAN", "program": "our DFT code", "energy_above_hull_meV_per_atom": 16, "magnetic_order": "none"}, "notes_on_the_results": {"notes": ["In 10²¹ V/m², Vzz comes out as +0.19 (asymmetry 0.82) at Ag1. That isn't given as a value, since it changes much with the k-points.", "At Mg, a coarser mesh of k-points changes the gradient by 7%.", "The gradient at Pd1 and Pd2 is what is left of large parts that cancel. In our repeats of gradients over 0.3 × 10²¹ V/m² that passed our other checks, our DFT code's and VASP's sizes differed by over a quarter at 3 of 36 sites of Pd and 12 of 55 of Pt.", "At Pd1, Pd2, Ag2 and Ag3, a coarser mesh of k-points may change the gradient by up to a quarter, or by 0.04 × 10²¹ V/m² where it is small.", "Where the asymmetry is near 1, Vzz's sign and axis say little."]}, "run_times": {"this_property": ["Our DFT code, r²SCAN single point with electric field gradients, 2 runs (12 atoms): 15 s (480 k-points) and 19 s (960 k-points) on 16 vCPUs."]}}